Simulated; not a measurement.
{"formula": "BiScO4", "space_group": "Cmmm", "property": "point defect", "of": {"defect": "Cl on O's site", "site": ["O", "4g", 0.3059, 0, 0]}, "method": {"name": "r²SCAN supercell at one k-point, searched from several starting structures in PBEsol, relaxed in VASP, given its energies by single points in our DFT code, corrected for its size, and set against HSE06's band edges", "program": "VASP 6.6.1 for the supercells' structures, with our DFT code for their energies, our DFT code for the band edges and the permittivity, and pydefect 0.10.1 for the correction", "known_error": "Twenty donors' levels were 0.15 eV from measured ones on average, but the seven deeper than 0.1 eV were 0.4 off and the worst 1.4; formation energies were 0.5 eV off for Schottky and Frenkel pairs, nearly all in halides, and a like calculation of neutral oxygen vacancies was 0.8 eV off. All those tests but the oxygen vacancies' had VASP's energies for the supercells, and not our DFT code's. The cells weren't relaxed again in our DFT code, which would usually change the energies only slightly."}, "notes": ["Charges from +1 to −1 were calculated, in a supercell of 72 atoms whose images lie 9.7 Å apart. There, at one mean-value k-point, away from Γ, VASP relaxed twelve defect structures with PBEsol, and then, with r²SCAN, the best at each charge that the defect held. A relaxation stops, often at its first step in the second functional, once it is predicted to gain under 4 meV more in the first or 8 meV in the second, and that gain is counted. One that runs out of steps may have up to 50 meV left. The size correction (after Kumagai and Oba) uses a static permittivity of 16.5 to 17.6 by axis. Of two sites it is on the one that is lowest at a charge of +1, by 0.07 eV in PBEsol. Its other charges were started only there, and on another site its levels may differ.", "Only the nearest neighbours are listed, so longer bonds may be left out."], "caution": "Some of these results are doubtful; see the notes after them.", "values": {"host_band_gap_eV": 1.75, "stable_charges": [1, 0], "further_charges_may_be_stable": true, "transition_levels": [{"charges": "+1/0", "above_valence_band_eV": 1.74, "below_conduction_band_eV": 0.01, "kind": "shallow donor"}], "formation_energy_with_fermi_level_at_valence_band_top_eV": {"+1": 1.4, "0": 3.14}, "formation_energy_with_fermi_level_in_mid_gap_eV": 2.28, "growth_for_these_energies": {"chemical_potentials_from_elements_at_0_K_eV": {"Cl": -1.2, "O": 0.0}, "in_equilibrium_with": ["the phases into which the crystal would decompose, in its place", "Cl₂ gas at 1000 K and 1 bar"]}}, "structure": {"cell": {"a": 6.735, "b": 6.992, "c": 3.282}, "sites": [["Bi", "2a", 0, 0, 0], ["Sc", "2c", 0.5, 0, 0.5], ["O", "4g", 0.3059, 0, 0], ["O", "4j", 0, 0.1952, 0.5]], "relaxed_in": "r²SCAN", "starting_structure": "a calculated one from the Alexandria database"}, "ground_state": {"method": "r²SCAN", "program": "our DFT code", "energy_above_hull_meV_per_atom": 22, "magnetic_order": "none"}, "notes_on_the_results": {"notes": ["Aligned by the mean electrostatic potential, HSE06's valence-band top lies 0.81 eV below r²SCAN's, and its conduction-band bottom 0.26 eV above r²SCAN's, whose gap is 0.67 eV with the supercell's settings. These values leave out spin–orbit coupling, which widens the ground state's gap by 0.04 eV. Unless it is said below, a deep level stays put while those edges move, so its depth changes by that edge's shift.", "The formation energies and levels are from single points in our DFT code with r²SCAN, at the same k-point, on the structures that VASP relaxed: the perfect cell's and the defect's at charges of +1, 0 and −1. The elements' energies are our DFT code's too, as the chemical potentials are. The structures, the spins, the orbitals that decide which states count and the band masses are VASP's. So are r²SCAN's own gap and band edges above.", "The level (+1/0) is shallow: no deeper state of its electron was found by a search that began in PBEsol, and a hydrogen-like model with a calculated band mass of 0.26 free-electron masses binds it by roughly 0.013 eV.", "At a charge of +1, it has 1 Bi at 2.41 Å, 2 Sc at 2.44 Å and 5 O at 2.67 to 2.91 Å, where O had 1 Bi at 2.06 Å, 2 Sc at 2.10 Å and 5 O at 2.62 to 2.99 Å, and lies 0.4 Å off the site.", "By these energies the crystal can't form from O₂ at 1000 K and 1 bar (−1.10 eV for O), so, of the growths that its competing phases allow, the one that needs the least of that gas is taken, whether or not it is the best. These energies put the crystal 20 meV per atom above its competing phases of other formulas, which is within the functional's error, so it is taken as level with them, which narrows the chemical potentials' range or fixes them.", "At a charge of −1 the extra electrons spread widely from each of the search's usual starting structures that settled in PBEsol, whose conduction band lies too low. So four distorted starting structures were relaxed again at a k-point where that band lies 0.56 eV higher. The lowest structure that kept those electrons localised gave no such state back at the usual k-point, with its atoms held. A DX centre isn't ruled out.", "With the Fermi level at the valence-band top, the formation energy is 6.28 eV at a charge of −1. By these runs that charge is never stable, and in a larger cell the defect may not keep it.", "The supercell's shape and volume were held, and the strain around this Cl reaches its images, so the formation energies may be too high or too low.", "The remaining notes are on the crystal's structure and ground state.", "At its size, the gap in r²SCAN is typically 20 to 40% too narrow, by our tests, and can be under half the real one."]}, "run_times": {"this_property": ["Our DFT code, r²SCAN single point, 5 runs: from 5 s (6 atoms, 128 k-points) to 41 s (72 atoms, 1 k-point, spin-polarised) on 4 vCPUs, summing to 2.0 min.", "Our DFT code, HSE06 single point with band energies (6 atoms, 216 k-points, bands at 1 k-point): 31 s on 16 vCPUs (AMD EPYC).", "Our DFT code, r²SCAN single point with band energies (6 atoms, 216 k-points, bands at 4 k-points): 6 s on 4 vCPUs (AMD EPYC).", "Our DFT code, r²SCAN DFPT Γ-point phonons, permittivity and Born charges with their ground state (6 atoms, 512 k-points, further k-points of its own for the field's response): 42 s on 16 vCPUs (AMD EPYC).", "pydefect, finite-size charge corrections, 16 runs: 2 to 4 s each on 4 vCPUs (AMD EPYC), summing to 36 s.", "Its runs, timed or not, include those on the perfect crystal, and any on an element, but not those behind its hull of competing phases."]}}